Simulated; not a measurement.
{"formula": "K2ReBr4F2", "space_group": "C2/m", "property": "orbital make-up of the electronic states", "method": {"name": "r²SCAN+rVV10, with Löwdin's projections of the states", "program": "our DFT code", "known_error": "In our tests on 61 crystals, our DFT code and VASP agreed within 0.05 eV on a centre and 1 point on a share nine times in ten, but another choice of orbitals often changes a share by 10 to 60% of itself, and typically moves a centre by 0.1 eV, or by 0.3 for an early metal's d and 0.7 for a metal's p."}, "notes": ["Our DFT code projects the states on free atoms' orbitals, made orthogonal by Löwdin's method, and our own script averages over energy, so counts and shares are approximate.", "A shell's centre is the mean energy of the middle 80% of its filled states, over all its element's atoms, and its marks are the means around their 10% and 90% points. Its count includes its share of the bonds, so a formally empty shell has one too.", "What a shell has below the lowest energy that is counted, as in the 2s bands of N, O and F, is left out, so its count can be short.", "Energies are from the valence-band top, and states are counted down to −12 eV, or −17 for K 3p. A shell may have gaps between its marks, so its centre is a mean and needn't be a level. Weight in a distant band can pull a mark far out, and the centre too.", "The shares of the highest filled and the lowest empty state are means over any states that are degenerate with them. Those within 0.3 eV can differ, since a flatter band nearby can outweigh that state.", "The rest of the states lies in shells that aren't named, such as most elements' outer s, or in no orbital, as between the atoms. Most metals' empty p shells aren't projected on, so their neighbours' counts and shares take in part of that weight.", "These states are calculated without spin–orbit coupling, which would split Br 4p and Re 5d.", "The remaining notes are on the crystal's structure and ground state.", "Without a U, the gap in r²SCAN+rVV10 of a compound with moments on an open d shell can be several times too narrow.", "With spin–orbit coupling a gap in r²SCAN+rVV10 is usually too narrow, so it needn't be nearer the real one than the gap without.", "The magnetic orders were compared without spin–orbit coupling, which is strong on Re, and can change which is lowest.", "r²SCAN+rVV10 can choose the wrong magnetic order, or give one to a crystal that really has none."], "values": {"filled_shells": {"K 3p": {"electrons_per_atom": 6.0, "centre_eV": -12.98, "lower_mark_eV": -13.0, "upper_mark_eV": -12.9}, "Re 5d": {"electrons_per_atom": 4.9, "centre_eV": -3.12, "lower_mark_eV": -5.8, "upper_mark_eV": -0.2}, "Br 4p": {"electrons_per_atom": 5.4, "centre_eV": -2.64, "lower_mark_eV": -4.6, "upper_mark_eV": -1.4}, "F 2p": {"electrons_per_atom": 5.6, "centre_eV": -4.67, "lower_mark_eV": -6.2, "upper_mark_eV": -2.6}}, "shares_within_0.3_eV_of_the_valence_band_top_percent": {"Re 5d": 60, "Br 4p": 21, "F 2p": 16, "the rest": 2}, "shares_within_0.3_eV_of_the_conduction_band_bottom_percent": {"Re 5d": 77, "Br 4p": 19, "the rest": 4}, "shares_of_the_highest_filled_state_percent": {"Re 5d": 57, "Br 4p": 27, "F 2p": 15, "the rest": 1}, "shares_of_the_lowest_empty_state_percent": {"Re 5d": 78, "Br 4p": 17, "the rest": 5}}, "structure": {"cell": {"a": 11.483, "b": 7.237, "c": 7.136, "beta": 127.9}, "sites": [["K", "4i", 0.2517, 0, 0.8116], ["Re", "2a", 0, 0, 0], ["Br", "8j", 0.037, 0.2459, 0.2817], ["F", "4i", 0.2098, 0, 0.1425]], "relaxed_in": "r²SCAN+rVV10", "starting_structure": "a calculated one from the Alexandria database"}, "ground_state": {"method": "r²SCAN+rVV10", "program": "our DFT code", "energy_above_hull_meV_per_atom": 33, "magnetic_order": "antiferromagnetic"}, "notes_on_the_results": {"notes": ["The highest energy at which K 3p holds most of the states is −12.85 eV, and the next band begins 6.25 eV above that."]}, "run_times": {"this_property": ["Our DFT code, r²SCAN+rVV10 single point with density of states (18 atoms, 48 k-points, 432-point k-mesh for the density of states, spin-polarised): 2.4 min on 16 vCPUs (Intel Xeon)."]}}